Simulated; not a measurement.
{"step": "SiBrCl3* → SiBrCl2* + Cl*", "face": "C49-TiSi₂(021)", "about": "Part of a network of reactions for the thermal atomic layer deposition of TiSi2 on itself. The slab was cut from the crystal at rev-vdW-DF2's lattice (a = 3.537, b = 13.585, c = 3.572 Å), and is 8.6 Å thick, with its lowest 56% of atoms held and Si outermost. In rev-vdW-DF2 it had the lowest surface energy, by only 0.1%, of 34 endings of 9 low-index faces that aren't polar, each in its smallest cell, at chemical potentials midway between those of the film's equilibria with its two neighbouring solids. In rev-vdW-DF2's tests of this slab with Cl, CO and an adatom, a finer k-mesh than the energies' moved an energy of adsorption by up to 0.010 eV (0.7%), a wider cell (where the site was the same) by 0.01 eV (0.8%), and more held layers by 0.04 eV (3.3%), where the percentages are of those energies' mean size. By rev-vdW-DF2's static energies this ending would take up more Si even at the film's Si-poor limit, so a lone fragment here binds to a face that would probably be partly covered. The solid TiSi2 of a cycle's reactions is the usual form, against which this one's static energy is -0.015 eV an atom in rev-vdW-DF2. The film is taken to be this form of the crystal, though it may grow in another, or be amorphous.", "method": "Plane-wave PAW DFT in our DFT code. rev-vdW-DF2 made the structures and vibrations, from starts that learned potentials proposed, and r²SCAN+rVV10, optB88-vdW and RPBE are single points on those structures. optB88-vdW is close kin to rev-vdW-DF2, so their agreement shows little, and RPBE has no dispersion, so it binds large fragments too weakly. A star marks what is adsorbed. Each fragment is alone in its cell on a clean face, where a film that grows is crowded and rough. Energies are electronic, with no zero-point energy unless they say so. The slab is Ti30Si60, with its lowest 50 atoms held, in a cell of 1.36 nm² by 27.5 Å, with a dipole correction. Its k-mesh is 2×2 shifted for structures and 3×3 for energies, which are extrapolated from a Gaussian smearing of 0.2 eV. Each energy had a search for lower electronic states. rev-vdW-DF2's also tested for a magnet, and the other methods have spin only where it found one. Wavenumbers are with the slab held still, so by the reduced mass the stretch of a bond to one of its atoms is too low, by up to about half where that atom is much the lighter. Reactants and products are each at their lowest found, and apart, from runs that aren't among those timed here. For a metal complex that any cycle doses, a whole silane, H2, O2, O3 and N2O, that is only among the forms in which it lands from the gas. Free molecules and solids were relaxed in rev-vdW-DF2 too, in cells and meshes of their own, and each method has one cutoff for them and the slab. Atoms count as bonded within 1.22 times the sum of their covalent radii plus 0.1 Å, and hollows of different stacking aren't told apart.", "search": "The learned potential PET-MAD began 36 scans and 80 guesses with the bonds half made, and refined the lowest, which it also tried at 24 other places. Another learned potential climbed from 32 copies of the lowest tops. DFT tried 2 of the lowest paths, and a lower one may exist. Moves between sites and conformers are taken to be faster than the step. One calculator jumped between all these structures, which is the likely cause of any warning on its trajectory's energy.", "known_errors": ["Against 15 barriers of small molecules on Ru, Rh, Ir and NiAl, derived from measurements (three are those of functionals that match molecular beams, one of them RPBE), the mean absolute error was 0.41 eV (46% of the mean size) in rev-vdW-DF2, 0.50 (55%) in r²SCAN+rVV10, 0.35 (39%) in optB88-vdW and 0.16 (18%) in RPBE. On average rev-vdW-DF2 put the 7 from the gas 0.56 eV (77%) too low, the 5 splittings on the surface 0.29 eV (31%) too low and the 3 recombinations 0.28 eV (22%) too high. In rev-vdW-DF2, 29 differences between them of over 0.2 eV (0.87 on average) were 58% off, and 86% had the right sign. So rev-vdW-DF2 missed our pass mark (0.2 eV and 25%, with differences under 50% off and 85% right in sign). RPBE met it. Trends between faces are barely tested. No measured case had a halogen, a precursor or a large ligand, or was on Mo or a silicide.", "A random 162 steps were searched again on PET-MAD alone, about three times as hard and from another seed. In rev-vdW-DF2 its top was over 0.1 eV lower (about 14% of a typical barrier) in 24, and that much higher in 11. Only 10 of the lower ones were converged saddles that lead to the products, and those were at most 0.5 eV lower.", "As a test of the program alone, VASP made r²SCAN+rVV10 single points on the same structures for 1099 steps of smaller fragments without spin. Its barriers differed from our DFT code's by a mean 0.004 eV (0.6% of their mean size), and by at most 0.03."], "outcome": "The top is a saddle that was converged on DFT's forces, with a negative curvature along its mode. DFT relaxations from its two sides gave the structures before and after it. Those could stop at 0.05 eV/Å, so either may be a shelf and no true minimum.", "top_above_the_reactants_eV": {"rev-vdW-DF2": 0.56, "r²SCAN+rVV10": 0.73, "optB88-vdW": 0.62, "RPBE": 0.98, "range": "0.42 eV, 58% of their mean size (0.17 eV without RPBE)"}, "top_above_the_free_molecule_eV": {"rev-vdW-DF2": 0.18, "r²SCAN+rVV10": 0.34, "optB88-vdW": 0.13, "RPBE": 1.18, "range": "1.05 eV, 230% of their mean size (0.21 eV without RPBE)", "signs": "agree"}, "reaction_energy_eV": {"rev-vdW-DF2": -1.23, "r²SCAN+rVV10": -1.32, "optB88-vdW": -1.17, "RPBE": -0.64, "range": "0.68 eV, 62% of their mean size (0.15 eV without RPBE)", "signs": "agree"}, "rates": {"about": "By transition-state theory, at kT/h over the highest in free energy of the top and the two sides, with no tunnelling, diffusion or count of equivalent paths. Where two fragments meet, a constant is per site, and is to be multiplied by both coverages. The adsorbate's atoms vibrate harmonically on a rigid slab, with imaginary modes and those under 50 cm⁻¹ raised to that, which understates the entropy of what is loosely bound.", "°C": [200, 300, 400], "forward": {"rev-vdW-DF2_zero_point_change_to_the_top_eV": -0.03, "rev-vdW-DF2_prefactor_over_the_top_at_300_°C_per_s": "1.7e+12", "log10_rate_constant_per_s": {"rev-vdW-DF2": [6.5, 7.6, 8.3], "r²SCAN+rVV10": [4.7, 6.0, 7.0], "optB88-vdW": [5.9, 7.0, 7.8], "RPBE": [2.1, 3.9, 5.2], "range": [4.4, 3.7, 3.1], "range_without_RPBE": [1.8, 1.6, 1.3]}}, "backward": {"rev-vdW-DF2_zero_point_change_to_the_top_eV": -0.01, "rev-vdW-DF2_prefactor_over_the_top_at_300_°C_per_s": "3.8e+12", "log10_rate_constant_per_s": {"rev-vdW-DF2": [-6.4, -3.1, -0.7], "r²SCAN+rVV10": [-9.2, -5.3, -2.7], "optB88-vdW": [-6.4, -3.0, -0.7], "RPBE": [-4.5, -1.5, 0.6], "range": [4.7, 3.8, 3.3], "range_without_RPBE": [2.8, 2.3, 2.0]}}, "from_the_gas": {"about": "Of an ideal gas that is trapped at every collision, and then either leaves or takes this step, on 15 sites a nm².", "collisions_per_site_and_s_at_10_Pa": [5500.0, 5000.0, 4600.0], "log10_chance_per_collision": {"rev-vdW-DF2": [-6.6, -6.0, -5.6], "r²SCAN+rVV10": [-8.3, -7.5, -6.9], "optB88-vdW": [-6.0, -5.6, -5.3], "RPBE": [-17.3, -14.9, -13.2], "range": [11.3, 9.3, 7.9], "range_without_RPBE": [2.3, 1.9, 1.6]}}}, "in_rev-vdW-DF2": {"apart": {"SiBrCl3*": "no bond to the slab", "Cl*": "Cl to 1 Si and 1 Ti", "SiBrCl2*": "Si to 1 Si"}, "along_the_path": {"before": {"eV_against_the_top_on_the_structures_mesh": -0.54, "parting_Cl1–Si2_Å": 2.04, "bonded": "no bond to the slab"}, "top": {"eV_against_the_top_on_the_structures_mesh": 0.0, "parting_Cl1–Si2_Å": 2.28, "bonded": "Cl to 1 Ti; Si to 1 Si"}, "after": {"eV_against_the_top_on_the_structures_mesh": -1.55, "parting_Cl1–Si2_Å": 4.29, "bonded": "Cl to 1 Si and 1 Ti; Si to 1 Si"}}, "at_the_top": {"bonds_to_the_slab_Å": {"Cl1–Ti(s)": [2.56], "Si2–Si(s)": [2.9]}, "own_bonds_Å": {"Cl1–Si2": 2.28, "Si2–Cl3": 2.08, "Si2–Cl4": 2.08, "Si2–Br5": 2.25}, "bader_charge_e": -0.39, "bader_charges_e": {"Cl1": -0.67, "Si2": 2.32, "Cl3": -0.72, "Cl4": -0.71, "Br5": -0.61}, "work_function_eV": {"clean": 4.95, "with_it": 5.29}, "d_band_centre_of_the_bonded_atoms_when_clean_eV": 1.01, "largest_move_of_a_slab_atom_Å": 0.21, "wavenumbers_cm-1": "76i 11 23 40 58 81 107 124 150 167 220 232 391 475 505", "structure_Å": "Cl1 0.00 0.00 1.52; Si2 0.47 1.83 2.79; Cl3 2.40 2.61 2.86; Cl4 0.41 0.74 4.56; Br5 -1.14 3.35 3.14; Ti(s) 0.69 0.24 -0.94; Si(s) 0.51 2.76 0.04"}}, "notes": ["SiBrCl3* is taken as it lands from the gas, with no full bond from its Si to the slab. A form with one may be much lower, and may be the one in which it lands on another face.", "In RPBE the reactant lies above the free molecule at this structure, so that method's rates here mean little."], "run_times": ["a search for a fragment's poses with the learned potential PET-MAD (95 atoms): 496 s on 16 vCPUs (AMD EPYC).", "a search for a step's saddles with the learned potential PET-MAD (95 atoms): 3,075 s on 16 vCPUs (Intel Xeon).", "rev-vdW-DF2 search for a saddle and its ends in our DFT code, with the learned potential PET-MAD choosing the steps, 2 runs (95 atoms): 625 to 645 s each on 16 vCPUs (AMD EPYC, Intel Xeon).", "rev-vdW-DF2 relaxation of a slab in our DFT code (90 atoms): 52 s on 16 vCPUs (Intel Xeon).", "rev-vdW-DF2 single point on a slab in our DFT code, with a search for lower electronic states, 3 runs (90 to 95 atoms): 22 to 618 s each on 16 vCPUs (AMD EPYC, Intel Xeon).", "r²SCAN+rVV10 single point on a slab in our DFT code, with a search for lower electronic states, 2 runs (90 to 95 atoms): 124 to 162 s each on 16 vCPUs (AMD EPYC).", "optB88-vdW single point on a slab in our DFT code, with a search for lower electronic states, 2 runs (90 to 95 atoms): 68 to 74 s each on 16 vCPUs (Intel Xeon).", "RPBE single point on a slab in our DFT code, with a search for lower electronic states, 2 runs (90 to 95 atoms): 38 to 105 s each on 16 vCPUs (AMD EPYC, Intel Xeon).", "searches for saddles and their ends with a learned potential, and not DFT (95 atoms): 18 s on one shared H100.", "rev-vdW-DF2 force constants of an adsorbate by finite differences in our DFT code (95 atoms): 474 s on 16 vCPUs (AMD EPYC)."]}